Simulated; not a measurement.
{"title": "The resistivity that dilute Ti adds to Rh", "method": "Plane-wave PAW DFT in our DFT code, at 570 eV with a Fermi–Dirac smearing of 0.1 eV. In a small cell of 64 sites, r²SCAN relaxed each defect from one or more shaken starts with no symmetry, and the lowest end was searched for lower electronic and magnetic states in each functional but LAK, which is run without spin, and only where r²SCAN finds no moment. A moment that gains under 0.01 eV is dropped. That form, and up to two within 0.2 eV of it, were then relaxed with their symmetry held in a large cell of 216 sites at the crystal's own lattice, which chose between them. The resistivity is that of a lone defect in the infinite metal, to all orders in the large cell's self-consistent potential (on 4×4×4 k-points), and is averaged over its equivalent sites and orientations. One at.% is one defect for each 100 of the crystal's atoms. PBEsol, RPBE and LAK take the same structure, scaled to their own volume of the crystal. It's the cold, dilute limit, with no phonons, clusters or Kondo effect, and with no spin–orbit coupling unless that is named.", "our tests": "In our r²SCAN tests on about ten symmetric defects in six good metals, a denser mesh or a smearing of 0.04 eV changed the resistivity by at most 2%, and a cell of half the size by at most 4% (or 5% for one very weak scatterer). On 28 impurities' places, about twice as many fresh starts of the same kinds found nothing lower by more than about 0.01 eV, but other kinds of start often did. The functionals' spread is no bound on the error. Where H, B, C, N, O, F, P, S, Cl or Ar stands for a host atom, it was also searched from farther off that site. That found a lower form or pair at about one site in five, as their records say. Other guests had that search only in a few roomy hosts. About 600 of the searched sites also had a wider search in VASP, which led to a still lower form or pair at about 4% of them, so some of the rest probably have one too.", "lab check": "This method passed its lab check on elemental metals. The main method differed from the measured residual resistivities of 67 solutes and vacancies, in 12 elemental metals, by 30% on average, where our limit for passing is 35%. The 6 vacancies were off by a factor of 1.6 on average (5 too high), and the 12 solutes in cobalt by a factor of 1.6 on average (11 too low). The worst was a magnetic solute, too low by a factor of 4.9 in r²SCAN, but within a quarter in three other functionals. The main method differed from 6 less certain values, among them Ru's only two, by a factor of 2.3 on average. We found no measurement for Rh, Ir or a compound.", "host": {"formula": "Rh", "structure": "fcc", "space group": "Fm-3m (225)", "a, b and c in r²SCAN, Å": [3.802, 3.802, 3.802]}, "defects": [{"defect": "Ti on the Rh site", "the added resistivity in the dilute limit, in µΩ·cm per at.%, as a mean over directions": {"r²SCAN": 2.58, "PBEsol": 2.52, "RPBE": 2.59, "LAK": 2.72}, "the methods' range, as % of their mean": 8, "that resistivity from the small cell, in r²SCAN": {"relaxed": 2.53, "with the host's atoms left on their sites": 2.52}, "the relaxed defect, in r²SCAN": {"nearest atoms' distances from it, Å (and those of their sites in the perfect crystal)": ["12 Rh at 2.68 (2.69)"], "largest move of a host atom, Å": 0.03, "swelling of the crystal at a fixed number of sites, Å³, from the stress": 1.1, "Bader charge, e": 1.56}, "search": {"starts": 1}}], "series": ["The resistivity of Ti in place of an atom in conductors for wiring", "The resistivity of foreign atoms on the Rh site of Rh"], "structures, in r²SCAN": {"crystal": {"primitive vectors, Å": [[0.0, 1.9011, 1.9011], [1.9011, 0.0, 1.9011], [1.9011, 1.9011, 0.0]], "atoms, Å": ["Rh 0 0 0"], "supercell, in primitive vectors": [[6, 0, 0], [0, 6, 0], [0, 0, 6]]}, "Ti on the Rh site": {"place in the crystal, Å": [0.0, 0.0, 0.0], "nearest atoms, from there": ["Ti 0 0 0", "Rh 1.892 1.892 0", "Rh -1.892 -1.892 0", "Rh 1.892 0 1.892", "Rh 0 -1.892 1.892", "Rh -1.892 0 -1.892", "Rh 0 1.892 -1.892", "Rh 0 1.892 1.892", "Rh -1.892 0 1.892", "Rh -1.892 1.892 0", "Rh 0 -1.892 -1.892", "Rh 1.892 0 -1.892", "Rh 1.892 -1.892 0", "Rh 0 0 3.794", "Rh 0 3.794 0", "Rh -3.794 0 0", "Rh 3.794 0 0", "Rh 0 -3.794 0", "Rh 0 0 -3.794"]}}, "run_times": ["r²SCAN relaxation of the perfect crystal in our DFT code (1 atoms): 4 s on 8 vCPUs (AMD EPYC).", "r²SCAN relaxations from several starts, without symmetry, in our DFT code (64 atoms): 1,242 s on 16 vCPUs (AMD EPYC).", "r²SCAN search for lower electronic states in our DFT code (64 atoms): 840 s on 16 vCPUs (AMD EPYC).", "PBEsol stresses of the perfect crystal, for its volume, in our DFT code (1 atoms): 6 s on 8 vCPUs (AMD EPYC).", "PBEsol search for lower electronic states in our DFT code (64 atoms): 187 s on 16 vCPUs (AMD EPYC).", "RPBE stresses of the perfect crystal, for its volume, in our DFT code (1 atoms): 6 s on 8 vCPUs (AMD EPYC).", "RPBE search for lower electronic states in our DFT code (64 atoms): 176 s on 16 vCPUs (AMD EPYC).", "r²SCAN relaxation in our DFT code (216 atoms): 158 s on 16 vCPUs (AMD EPYC).", "r²SCAN residual resistivity in our DFT code, 3 runs (64 to 216 atoms): 73 to 633 s each on 16 vCPUs (AMD EPYC).", "PBEsol residual resistivity in our DFT code (216 atoms): 421 s on 16 vCPUs (AMD EPYC).", "RPBE residual resistivity in our DFT code (216 atoms): 398 s on 16 vCPUs (AMD EPYC).", "LAK stresses of the perfect crystal, for its volume, in our DFT code (1 atoms): 7 s on 8 vCPUs (AMD EPYC).", "LAK residual resistivity in our DFT code (216 atoms): 442 s on 16 vCPUs (AMD EPYC).", "r²SCAN single point on the perfect supercell in our DFT code, 2 runs (64 to 216 atoms): 8 to 53 s each on 16 vCPUs (AMD EPYC).", "PBEsol single point on the perfect supercell in our DFT code (216 atoms): 42 s on 16 vCPUs (AMD EPYC).", "RPBE single point on the perfect supercell in our DFT code (216 atoms): 40 s on 16 vCPUs (AMD EPYC).", "r²SCAN stresses of the perfect crystal, for its volume, in our DFT code (1 atoms): 9 s on 8 vCPUs (AMD EPYC)."]}